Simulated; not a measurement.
{"formula": "LiMnPaSe4", "space_group": "Imma", "property": "effective masses", "method": {"name": "r²SCAN+rVV10 without spin–orbit coupling or phonons, as the bare bands' conductivity masses, averaged over each edge's carriers at 300 K", "program": "The DFT code and BoltzTraP2 26.3.1"}, "notes": ["A carrier's mass is the harmonic mean over directions.", "The distance to the next band is the least at one k-point, among the states within 0.1 eV of the edge.", "The moments are held in their order, which a real crystal may have lost at 300 K. Another order, even of nearly the same energy, can halve or double a heavy mass.", "Values are capped at 50 mₑ. A heavier mass is only rough, and the interpolation's noise can make it far too light.", "In reality an actinide's 5f bands are much changed by spin–orbit coupling and by correlation, which are left out, so the figures for any edge that is made of them are only a rough guide.", "The remaining notes are on the crystal's structure and ground state.", "Few compounds of Pa have been made, so a missing competing phase is likelier than usual.", "Without a U, the gap in r²SCAN+rVV10 of a compound with moments on an open d shell can be several times too narrow.", "With spin–orbit coupling a gap in r²SCAN+rVV10 is usually too narrow, so it needn't be nearer the real one than the gap without.", "r²SCAN+rVV10 can choose the wrong magnetic order, or give one to a crystal that really has none."], "caution": "Some of these results are doubtful; see the notes after them.", "values": {"electron_mass_mₑ": 8.2, "electron_masses_by_direction_mₑ": {"along b": 3.8, "along a": 11, "along c": "over 50"}, "electron_density_of_states_mass_mₑ": 8.5, "effective_density_of_conduction_states_at_300_K_per_cm3": 6.2e+20, "distance_to_the_next_conduction_band_of_its_spin_eV": 0.0, "hole_mass_mₑ": 1.3, "hole_masses_by_direction_mₑ": {"along a": 0.56, "along b": 2.5, "along c": 13}, "hole_density_of_states_mass_mₑ": 2.3, "effective_density_of_valence_states_at_300_K_per_cm3": 8.6e+19, "distance_to_the_next_valence_band_of_its_spin_eV": 0.0}, "structure": {"cell": {"a": 7.843, "b": 8.477, "c": 10.506}, "sites": [["Li", "4e", 0, 0.25, 0.6604], ["Mn", "4c", 0.25, 0.25, 0.25], ["Pa", "4a", 0, 0, 0], ["Se", "8h", 0, 0.0345, 0.2575], ["Se", "8i", 0.2349, 0.25, 0.9891]], "relaxed_in": "r²SCAN+rVV10", "starting_structure": "a calculated one from the Alexandria database"}, "ground_state": {"method": "r²SCAN+rVV10", "program": "dft", "energy_above_hull_meV_per_atom": 28, "magnetic_order": "antiferromagnetic"}, "notes_on_the_results": {"notes": ["Electrons: 3.75 mₑ along b, 11.4 along a and 78 along c, with a harmonic mean of 8.17. Their density-of-states mass, with all bands and valleys, is 8.47 mₑ. At the edge's own wavevector, the next band of its spin lies 0.02 eV higher. Among the states within 0.1 eV of the edge, that vertical distance falls to zero.", "The gap of these bands, 0.78 eV, is well under HSE06's, 1.75, so their edges may be other states than the real ones, or have other shapes.", "The magnetic cell is twice as large as the crystal's primitive cell. That folds the bands, so the next band can be the same one, brought from another wavevector.", "The remaining notes are on the crystal's structure and ground state.", "The ground state's band edges weren't searched for again with spin–orbit coupling, so its gap with that may be too wide."], "on_the_method": {"known_error": "We have no test on magnets or on bands as narrow as its electrons', whose masses depend strongly on the functional, and whose real carriers often hop as small polarons."}}, "run_times": {"this_property": ["r²SCAN+rVV10 single point with band energies, 8 runs (28 atoms, 64 k-points, spin-polarised): from 76 s (bands at 20 k-points) to 5.7 min (bands at 160 k-points) on 16 vCPUs, summing to 27 min.", "BoltzTraP2, band interpolation and Boltzmann transport (28 atoms, 40 bands, 432 irreducible k-points): 16 s on 4 vCPUs (AMD EPYC).", "Together these used 7.2 vCPU-hours."]}}